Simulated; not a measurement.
{"formula": "Ca2AgAu3Al4", "space_group": "P-4m2", "property": "plasma frequency and Fermi velocity", "method": {"name": "r²SCAN", "program": "The DFT code and BoltzTraP2 26.3.1", "known_error": "In our tests on 28 metals, its plasma frequencies missed the measured ones by 13% in the median and were mostly too high, most of all in the magnets Fe and FeSn, at 1.7 and 2.6 times the measured."}, "notes": ["BoltzTraP2 interpolated the bands from 1650 irreducible k-points. The sums over the Fermi surface are at 300 K, without spin–orbit coupling. The plasma frequency is Drude's, unscreened. All electrons are taken to have one mean free path λ, which isn't calculated. Correlations that make electrons heavier are left out."], "values": {"plasma_frequency_eV": 5.17, "rms_fermi_velocity_1e5_m_per_s": 7.16, "resistivity_times_mean_free_path_1e-16_ohm_m2": 13.6, "lowest_plasma_frequency_eV": 3.12, "highest_plasma_frequency_eV": 5.94, "resistivity_times_mean_free_path_along_best_axis_1e-16_ohm_m2": 10.3, "resistivity_times_mean_free_path_along_worst_axis_1e-16_ohm_m2": 36.8}, "structure": {"cell": {"a": 4.352, "c": 10.641}, "sites": [["Ca", "2g", 0, 0.5, 0.2515], ["Ag", "1a", 0, 0, 0], ["Au", "1b", 0.5, 0.5, 0], ["Au", "2g", 0, 0.5, 0.6328], ["Al", "1c", 0.5, 0.5, 0.5], ["Al", "1d", 0, 0, 0.5], ["Al", "2g", 0, 0.5, 0.8685]], "relaxed_in": "r²SCAN", "starting_structure": "a calculated one from the Alexandria database"}, "ground_state": {"method": "r²SCAN", "program": "dft", "energy_above_hull_meV_per_atom": 16, "magnetic_order": "none"}, "notes_on_the_results": {"notes": ["The plasma frequency is 5.94 eV in the ab plane and 3.12 along c, with a root mean square of 5.17. On their own k-mesh, these sums have 0.40 states per eV and atom at the Fermi level.", "The resistivity times λ is 10.3 × 10⁻¹⁶ Ω m² in the ab plane and 36.8 along c, with a harmonic mean of 13.6."]}, "run_times": {"this_property": ["r²SCAN single point with band energies (10 atoms, 256 k-points, bands at 50 k-points): 22 s on 4 vCPUs (AMD EPYC).", "r²SCAN single point with band energies, 9 runs (10 atoms, 256 k-points): from 14 s (bands at 105 k-points) to 31 s (bands at 825 k-points) on 16 vCPUs (AMD EPYC), summing to 3.2 min.", "BoltzTraP2, band interpolation and Boltzmann transport, 5 runs (10 atoms): from 6 s (7 bands, 50 irreducible k-points) to 28 s (8 bands, 1,650 irreducible k-points) on 4 vCPUs (AMD EPYC), summing to 58 s.", "Together these used 57 vCPU-minutes."]}}